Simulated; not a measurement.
{"formula": "GaAlSb2", "space_group": "R3m", "property": "point defect", "of": {"defect": "Si on Ga's site"}, "method": {"name": "r²SCAN+rVV10 supercell at one k-point, searched from several starting structures in PBEsol, corrected for its size, and set against HSE06's band edges", "program": "VASP 6.6.1, with our DFT code for the band edges and the permittivity, and pydefect 0.10.1 for the correction", "known_error": "Twenty donors' levels were 0.15 eV from measured ones on average, but the seven deeper than 0.1 eV were 0.4 off and the worst 1.4; formation energies were 0.5 eV off for Schottky and Frenkel pairs, nearly all in halides, and a like calculation of neutral oxygen vacancies was 0.8 eV off."}, "notes": ["Charges from +1 to −1 were calculated, in a supercell of 48 atoms whose images lie 11.5 Å apart. There, at one mean-value k-point, away from Γ, VASP relaxed ten defect structures with PBEsol, and then, with r²SCAN+rVV10, the best at each charge that the defect held. A relaxation stops, often at its first step in the second functional, once it is predicted to gain under 4 meV more in the first or 8 meV in the second, and that gain is counted. One that runs out of steps may have up to 50 meV left. The size correction (after Kumagai and Oba) uses a static permittivity of 13.6 to 13.8 by axis.", "Only the nearest neighbours are listed, so longer bonds may be left out.", "The remaining notes are on the crystal's structure and ground state.", "Without spin–orbit coupling, a narrow gap in r²SCAN+rVV10 of a compound of Sb, Te, Hg or Tl can be too wide as well as too narrow.", "With spin–orbit coupling a gap in r²SCAN+rVV10 is usually too narrow, so it needn't be nearer the real one than the gap without."], "values": {"host_band_gap_eV": 1.05, "stable_charges": [1, 0], "transition_levels": [{"charges": "+1/0", "above_valence_band_eV": 1.04, "below_conduction_band_eV": 0.01, "kind": "shallow donor"}], "formation_energy_with_fermi_level_at_valence_band_top_eV": {"+1": 0.23, "0": 1.27, "-1": 2.81}, "formation_energy_with_fermi_level_in_mid_gap_eV": 0.75, "growth_for_these_energies": {"favours_the_defect": "most", "chemical_potentials_from_elements_at_0_K_eV": {"Si": 0.0, "Ga": -0.41}, "in_equilibrium_with": ["elemental Sb", "elemental Si", "solid AlSb from the Materials Project"]}}, "structure": {"cell": {"a": 4.338, "c": 21.234}, "sites": [["Ga", "3a", 0, 0, 0], ["Al", "3a", 0, 0, 0.4997], ["Sb", "3a", 0, 0, 0.1246], ["Sb", "3a", 0, 0, 0.6253]], "relaxed_in": "r²SCAN+rVV10", "starting_structure": "a calculated one from the Materials Project"}, "ground_state": {"method": "r²SCAN+rVV10", "program": "our DFT code", "energy_above_hull_meV_per_atom": 3, "magnetic_order": "none"}, "notes_on_the_results": {"notes": ["Aligned by the mean electrostatic potential, HSE06's valence-band top lies 0.17 eV below r²SCAN+rVV10's, and its conduction-band bottom 0.19 eV above r²SCAN+rVV10's, whose gap is 0.68 eV with the supercell's settings. These values leave out spin–orbit coupling, which narrows the ground state's gap by 0.21 eV. Unless it is said below, a deep level stays put while those edges move, so its depth changes by that edge's shift.", "The level (+1/0) is shallow: no deeper state of its electron was found by a search that began in PBEsol, and a hydrogen-like model with a calculated band mass of 0.09 free-electron masses binds it by under 0.01 eV. No negative state was found to be stable in the gap (though the crossing (+1/−1) lies only 0.24 eV inside the conduction band).", "At a charge of +1, it has 4 Sb at 2.62 Å, where Ga had 4 Sb at 2.65 Å.", "At a charge of −1 it or the atoms near it can rearrange, but the best such structure that was found misses being stable by 0.49 eV where it comes nearest: it has 3 Sb at 2.65 Å, 1 Al at 3.01 Å and 2 Ga at 3.16 to 3.21 Å, where Ga had 4 Sb at 2.65 Å (of which 1 Sb is now 4.03 Å away), and lies 1.7 Å off the site.", "These energies put the crystal 3 meV per atom above its competing phases of other formulas, which is within the functional's error, so it is taken as level with them, which narrows the chemical potentials' range or fixes them."]}, "run_times": {"this_property": ["Our DFT code, r²SCAN single point, 2 runs (4 atoms): 5 s (108 k-points) and 8 s (392 k-points) on 4 vCPUs (AMD EPYC).", "Our DFT code, r²SCAN single point with band energies, 4 runs (4 atoms, 196 k-points): from 6 s (bands at 4 k-points) to 12 s (bands at 98 k-points) on 4 vCPUs, summing to 32 s.", "Our DFT code, HSE06 single point with band energies (4 atoms, 108 k-points, bands at 1 k-point): 20 s on 16 vCPUs (AMD EPYC).", "Our DFT code, r²SCAN DFPT Γ-point phonons, permittivity and Born charges with their ground state (4 atoms, 392 k-points, further k-points of its own for the field's response): 2.6 min on 4 vCPUs (Intel Xeon 6975P-C).", "pydefect, finite-size charge corrections, 9 runs: 2 s each on 4 vCPUs (Intel Xeon), summing to 18 s.", "Its runs, timed or not, include those on the perfect crystal, and any on an element, but not those behind its hull of competing phases."]}}